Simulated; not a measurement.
{"formula": "Cu15Au4Ge", "space_group": "P4/mmm", "property": "orbital make-up of the electronic states", "method": {"name": "r²SCAN, with Löwdin's projections of the states", "program": "our DFT code", "known_error": "In our tests on 61 crystals, our DFT code and VASP agreed within 0.05 eV on a centre and 1 point on a share nine times in ten, but another choice of orbitals often changes a share by 10 to 60% of itself, and typically moves a centre by 0.1 eV, or by 0.3 for an early metal's d and 0.7 for a metal's p."}, "notes": ["Our DFT code projects the states on free atoms' orbitals, made orthogonal by Löwdin's method, and our own script averages over energy, so counts and shares are approximate.", "A shell's centre is the mean energy of the middle 80% of its filled states, over all its element's atoms, and its marks are the means around their 10% and 90% points. Its count includes its share of the bonds, so a formally empty shell has one too.", "Energies are from the Fermi level, and states are counted down to −12 eV, or −17 for Ge 4s and Ge 4p. A shell may have gaps between its marks, so its centre is a mean and needn't be a level. Weight in a distant band can pull a mark far out, and the centre too.", "Densities of states are of both spins, and are converged to about 5%, except beside narrow peaks and in dips. Those at the Fermi level are averaged over about 0.1 eV, so beside a steep edge they take in its tail.", "These states are calculated without spin–orbit coupling, which would split Au 5d."], "caution": "Some of these results are doubtful; see the notes after them.", "structure": {"cell": {"a": 3.725, "c": 18.594}, "sites": [["Cu", "1a", 0, 0, 0], ["Cu", "2e", 0, 0.5, 0.5], ["Cu", "2g", 0, 0, 0.1956], ["Cu", "2g", 0, 0, 0.3989], ["Cu", "4i", 0, 0.5, 0.0953], ["Cu", "4i", 0, 0.5, 0.2983], ["Au", "2h", 0.5, 0.5, 0.1984], ["Au", "2h", 0.5, 0.5, 0.3993], ["Ge", "1c", 0.5, 0.5, 0]], "relaxed_in": "r²SCAN", "starting_structure": "a calculated one from the Alexandria database"}, "values": {"filled_shells": {"Cu 3d": {"electrons_per_atom": 9.8, "centre_eV": -2.86, "lower_mark_eV": -4.6, "upper_mark_eV": -1.8}, "Au 5d": {"electrons_per_atom": 9.7, "centre_eV": -5.22, "lower_mark_eV": -6.5, "upper_mark_eV": -2.3}, "Ge 4s": {"electrons_per_atom": 1.6, "centre_eV": -9.11, "lower_mark_eV": -11.6, "upper_mark_eV": -1.7}, "Ge 4p": {"electrons_per_atom": 3.4, "centre_eV": -4.36, "lower_mark_eV": -7.3, "upper_mark_eV": -0.6}}, "states_at_the_fermi_level_per_eV_per_atom": 0.32, "mean_states_per_eV_per_atom_in_ranges_from_the_fermi_level": {"−1.5 to 0 eV": 0.35, "−0.3 to 0 eV": 0.32, "0 to 0.3 eV": 0.26, "0 to 1.5 eV": 0.25}, "shares_at_the_fermi_level_percent": {"Cu 3d": 27, "Ge 4p": 10, "Au 5d": 6, "Ge 4s": 2, "the rest": 57}, "states_at_the_fermi_level_per_eV_per_atom_of_its_element": {"Cu 3d": 0.11, "Au 5d": 0.088, "Ge 4s": 0.12, "Ge 4p": 0.61}}, "ground_state": {"method": "r²SCAN", "program": "our DFT code", "energy_above_hull_meV_per_atom": 10, "magnetic_order": "none"}, "notes_on_the_results": {"notes": ["Within 1.5 eV of the Fermi level the density of states, per eV and atom and averaged over about 0.1 eV, is highest (0.79) at the lower end of that range. Within 1.5 eV of the Fermi level it is lowest (0.23) at +1.45 eV.", "The rest of the states lies in shells that aren't named, such as most elements' outer s, or in no orbital, as between the atoms. At the Fermi level it is so large that the named shells are a poor description. Most metals' empty p shells aren't projected on, so their neighbours' counts and shares take in part of that weight."]}, "run_times": {"this_property": ["Our DFT code, r²SCAN single point with density of states (20 atoms, 300 k-points, 1,296-point k-mesh for the density of states): 1.9 min on 16 vCPUs (Intel Xeon)."]}}